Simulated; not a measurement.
{"formula": "Y5ZrN6", "space_group": "C2/m", "property": "Bader charges", "method": {"name": "r²SCAN, with Bader's analysis of the density", "program": "our DFT code", "known_error": "In our tests on over 100 crystals, our DFT code's and VASP's mean charges of an element differed by 0.01 e in the median, and by about 0.3 e at most, in perchlorates, where our DFT code's match a calculation with all the electrons."}, "notes": ["A Bader charge is not an oxidation state: in a salt it's usually smaller, and in an alloy it also counts how the atoms share the space.", "Our own script averages the atoms' charges, and gives any maximum of the density on a bond between two like atoms of a non-metal or metalloid to those atoms.", "Electrons between the atoms, as in an electride, count as an atom's unless the density has a maximum there."], "values": {"mean_charges_e": {"Y": 1.91, "Zr": 2.22, "N": -1.96}, "mean_basin_volumes_Å3": {"Y": 12.9, "Zr": 11.7, "N": 15.5}}, "structure": {"cell": {"a": 5.916, "b": 10.249, "c": 5.915, "beta": 109.47}, "sites": [["Y", "2a", 0, 0, 0], ["Y", "4g", 0, 0.3339, 0], ["Y", "4h", 0, 0.1667, 0.5], ["Zr", "2d", 0, 0.5, 0.5], ["N", "4i", 0.261, 0, 0.7422], ["N", "8j", 0.2404, 0.3402, 0.7417]], "relaxed_in": "r²SCAN", "starting_structure": "a calculated one from the Alexandria database"}, "ground_state": {"method": "r²SCAN", "program": "our DFT code", "energy_above_hull_meV_per_atom": 0, "magnetic_order": "none"}, "notes_on_the_results": {"notes": ["The remaining notes are on the crystal's structure and ground state.", "The ground state's Fermi level lies about 1.3 eV above a gap of about 0.4 eV, with 1 electron between them for every 12 atoms."]}, "run_times": {"this_property": ["Our DFT code, r²SCAN single point with Bader charges (12 atoms, 576 k-points): 7 s on 16 vCPUs (AMD EPYC)."]}}